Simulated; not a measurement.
{"material": "Si₀.₂₁₈₇₅Ge₀.₇₈₁₂₅/Si₀.₄₀₆₂₅Ge₀.₅₉₃₇₅ on Ge(001)", "family": "junctions of silicon, germanium and tin", "design": {"substrate": "Ge", "face": "001", "first": "Si0.21875Ge0.78125", "second": "Si0.40625Ge0.59375"}, "junction": "Si₀.₂₁₈₇₅Ge₀.₇₈₁₂₅/Si₀.₄₀₆₂₅Ge₀.₅₉₃₇₅ on Ge(001)", "substrate": "Ge", "face": "001", "method": "VASP. Each layer is strained to the substrate's lattice and relaxed in r²SCAN+rVV10. Its band edges are HSE06's, plus the shift that spin–orbit coupling gives the valence edge in r²SCAN. A superlattice of the two, relaxed in r²SCAN, lines them up. An alloy's conduction edge is the centre of its lowest unfolded valley. Its valence edge comes from the centre of its cell's three top levels, split again by the standard three-band formula, with its parents' calculated splitting under this strain and the cell's own strength of spin–orbit coupling.", "check_against_measurements": {"summary": "Against 19 measured junctions on (001), the barrier for holes missed by 0.10 eV on average, which passed narrowly. Most were measured by only one laboratory each, 17 have pure silicon as one side, and only three differ in tin, by up to 10%. The four barriers for electrons all join silicon to alloys with at most 35% germanium, so those in germanium-rich or tin alloys are unchecked, as are junctions of germanium with its tin alloys, the (110) face and the gaps.", "properties": {"barrier for holes": {"bar": "met", "least_change_taken_as_resolved": "0.2 eV"}, "barrier for electrons": {"bar": "missed, with only four measured junctions against the six needed, though those were 0.05 eV off on average", "least_change_taken_as_resolved": "0.2 eV"}}}, "limits": "The atoms are at rest and the interfaces abrupt. Each layer is taken as coherent and uniform, whether or not it could be grown so. This method's gaps are mostly too small, by up to about 0.3 eV in cubic III–V compounds, 0.5 in cubic II–VI ones and 0.9 in ZnO, so it can close a narrow gap that is really open. Against the centre of the top levels in cells of 256 atoms, in r²SCAN without spin–orbit coupling, an alloy's valence edge was mostly within 0.04 eV, but up to 0.12 too low in alloys of very unlike anions, whose highest, partly localised level lay up to 0.18 above it. The small cell also mixes the valleys, so the conduction edge can lie 0.3 eV above the cell's lowest level, and is then uncertain by about 0.1.", "definition": "A barrier is the step in energy that a carrier meets in passing from the first layer into the second, as the mean of the superlattice's two interfaces. For electrons it is the second layer's conduction edge less the first's, and for holes the first layer's valence edge less the second's.", "barriers_eV": {"HSE06": {"electrons": -0.206, "holes": 0.079}, "HSE06 with spin–orbit coupling": {"electrons": -0.206, "holes": 0.103}}, "alignment_as_calculated": "of type II, with electrons in the second layer and holes in the first, whose edges lie 0.61 eV apart, though its smaller barrier is near enough to zero for the method's error to change the type", "first_layer": {"material": "Si0.21875Ge0.78125", "cell": "one special quasirandom structure of 32 atoms", "unstrained_a_by_Vegards_law_A": 5.602, "mean_strain_in_plane_percent": 0.86, "strain_along_growth_axis_percent": -0.77, "mean_tensile_stress_in_plane_GPa": 1.4, "mean_bond_lengths_A": {"Ge–Ge": 2.451, "Si–Ge": 2.41, "Si–Si": 2.38}, "band_gap_eV": {"HSE06": 0.864, "HSE06 with spin–orbit coupling": 0.813}, "HSE06_valleys_above_conduction_edge_eV": {"Δ": [0.16, 0.16, 0.0], "L": [0.11, 0.1, 0.1, 0.08], "X": [0.28, 0.3, 0.12], "Γ": [0.53]}, "splitting_of_top_two_valence_bands_from_its_parents_under_this_strain_eV": 0.085, "small_cells_own_highest_level_above_the_valence_edge_eV": 0.002, "structure_before_relaxing": {"cell_A": [[7.99, 0.0, 0.0], [0.0, 7.99, 0.0], [0.0, 0.0, 11.114]], "symbols": ["Ge", "Si", "Ge", "Si", "Ge", "Si", "Ge", "Si", "Ge", "Ge", "Si", "Ge", "Ge", "Ge", "Ge", "Ge", "Si", "Si", "Ge", "Ge", "Ge", "Ge", "Ge", "Ge", "Ge", "Ge", "Ge", "Ge", "Ge", "Ge", "Ge", "Ge"], "positions_A": [[0.0, 0.0, 0.695], [1.998, 0.0, 2.084], [1.998, 1.998, 3.473], [0.0, 1.998, 4.863], [0.0, 0.0, 6.252], [1.998, 0.0, 7.641], [1.998, 1.998, 9.031], [0.0, 1.998, 10.42], [0.0, 3.995, 0.695], [1.998, 3.995, 2.084], [1.998, 5.993, 3.473], [0.0, 5.993, 4.863], [0.0, 3.995, 6.252], [1.998, 3.995, 7.641], [1.998, 5.993, 9.031], [0.0, 5.993, 10.42], [3.995, 0.0, 0.695], [5.993, 0.0, 2.084], [5.993, 1.998, 3.473], [3.995, 1.998, 4.863], [3.995, 0.0, 6.252], [5.993, 0.0, 7.641], [5.993, 1.998, 9.031], [3.995, 1.998, 10.42], [3.995, 3.995, 0.695], [5.993, 3.995, 2.084], [5.993, 5.993, 3.473], [3.995, 5.993, 4.863], [3.995, 3.995, 6.252], [5.993, 3.995, 7.641], [5.993, 5.993, 9.031], [3.995, 5.993, 10.42]]}, "structure_after_relaxing": {"cell_A": [[7.99, 0.0, 0.0], [0.0, 7.99, 0.0], [0.0, 0.0, 11.118]], "symbols": ["Ge", "Si", "Ge", "Si", "Ge", "Si", "Ge", "Si", "Ge", "Ge", "Si", "Ge", "Ge", "Ge", "Ge", "Ge", "Si", "Si", "Ge", "Ge", "Ge", "Ge", "Ge", "Ge", "Ge", "Ge", "Ge", "Ge", "Ge", "Ge", "Ge", "Ge"], "positions_A": [[0.004, 0.022, 0.723], [2.015, -0.017, 2.085], [1.975, 1.966, 3.469], [0.005, 1.981, 4.851], [0.032, 0.024, 6.248], [1.989, 0.009, 7.644], [1.974, 1.962, 9.047], [0.008, 1.984, 10.436], [0.01, 3.972, 0.671], [1.989, 4.015, 2.107], [1.997, 6.024, 3.442], [0.03, 6.011, 4.829], [0.005, 3.972, 6.211], [1.993, 3.986, 7.649], [1.997, 6.027, 9.016], [0.004, 6.005, 10.428], [3.992, 0.001, 0.75], [5.975, 0.007, 2.064], [6.016, 1.96, 3.475], [3.991, 1.986, 4.859], [3.964, 0.002, 6.278], [6.002, 0.005, 7.638], [6.016, 1.989, 9.069], [3.986, 1.959, 10.459], [3.986, 3.994, 0.701], [6.002, 3.986, 2.084], [5.993, 6.027, 3.445], [3.964, 6.007, 4.836], [3.99, 3.995, 6.241], [5.997, 3.99, 7.643], [5.993, 6.001, 9.039], [3.991, 6.031, 10.451]]}}, "second_layer": {"material": "Si0.40625Ge0.59375", "cell": "one special quasirandom structure of 32 atoms", "unstrained_a_by_Vegards_law_A": 5.561, "mean_strain_in_plane_percent": 1.6, "strain_along_growth_axis_percent": -1.36, "mean_tensile_stress_in_plane_GPa": 2.7, "mean_bond_lengths_A": {"Ge–Ge": 2.457, "Si–Ge": 2.413, "Si–Si": 2.381}, "band_gap_eV": {"HSE06": 0.738, "HSE06 with spin–orbit coupling": 0.71}, "HSE06_valleys_above_conduction_edge_eV": {"Δ": [0.3, 0.3, 0.0], "X": [0.41, 0.41, 0.14], "L": [0.37, 0.36, 0.38, 0.37], "Γ": [1.11]}, "splitting_of_top_two_valence_bands_from_its_parents_under_this_strain_eV": 0.171, "small_cells_own_highest_level_above_the_valence_edge_eV": -0.004, "structure_before_relaxing": {"cell_A": [[7.99, 0.0, 0.0], [0.0, 7.99, 0.0], [0.0, 0.0, 10.957]], "symbols": ["Si", "Si", "Ge", "Ge", "Ge", "Si", "Si", "Ge", "Ge", "Ge", "Ge", "Ge", "Ge", "Si", "Ge", "Ge", "Si", "Ge", "Si", "Ge", "Ge", "Si", "Ge", "Si", "Si", "Ge", "Ge", "Si", "Ge", "Ge", "Si", "Si"], "positions_A": [[0.0, 0.0, 0.685], [1.998, 0.0, 2.054], [1.998, 1.998, 3.424], [0.0, 1.998, 4.794], [0.0, 0.0, 6.163], [1.998, 0.0, 7.533], [1.998, 1.998, 8.903], [0.0, 1.998, 10.272], [0.0, 3.995, 0.685], [1.998, 3.995, 2.054], [1.998, 5.993, 3.424], [0.0, 5.993, 4.794], [0.0, 3.995, 6.163], [1.998, 3.995, 7.533], [1.998, 5.993, 8.903], [0.0, 5.993, 10.272], [3.995, 0.0, 0.685], [5.993, 0.0, 2.054], [5.993, 1.998, 3.424], [3.995, 1.998, 4.794], [3.995, 0.0, 6.163], [5.993, 0.0, 7.533], [5.993, 1.998, 8.903], [3.995, 1.998, 10.272], [3.995, 3.995, 0.685], [5.993, 3.995, 2.054], [5.993, 5.993, 3.424], [3.995, 5.993, 4.794], [3.995, 3.995, 6.163], [5.993, 3.995, 7.533], [5.993, 5.993, 8.903], [3.995, 5.993, 10.272]]}, "structure_after_relaxing": {"cell_A": [[7.99, 0.0, 0.0], [0.0, 7.99, 0.0], [0.0, 0.0, 10.971]], "symbols": ["Si", "Si", "Ge", "Ge", "Ge", "Si", "Si", "Ge", "Ge", "Ge", "Ge", "Ge", "Ge", "Si", "Ge", "Ge", "Si", "Ge", "Si", "Ge", "Ge", "Si", "Ge", "Si", "Si", "Ge", "Ge", "Si", "Ge", "Ge", "Si", "Si"], "positions_A": [[0.026, 0.0, 0.701], [2.009, -0.007, 2.002], [2.006, 1.963, 3.388], [-0.024, 1.987, 4.784], [-0.004, 0.004, 6.237], [2.015, 0.024, 7.569], [2.034, 1.993, 8.902], [0.036, 1.962, 10.272], [-0.004, 3.995, 0.674], [2.036, 4.004, 2.023], [2.033, 6.029, 3.411], [0.013, 6.001, 4.809], [0.027, 3.99, 6.205], [2.01, 3.97, 7.573], [2.029, 5.997, 8.908], [-0.023, 6.029, 10.279], [3.969, 0.005, 0.653], [5.981, 0.028, 2.024], [5.984, 1.993, 3.417], [4.019, 1.984, 4.788], [3.999, -0.025, 6.198], [5.975, -0.029, 7.577], [5.958, 1.963, 8.932], [3.962, 1.99, 10.295], [3.999, 3.992, 0.627], [5.953, 3.968, 2.047], [5.959, 5.998, 3.441], [3.984, 6.005, 4.811], [3.967, 4.018, 6.168], [5.979, 4.026, 7.582], [5.961, 6.028, 8.939], [4.015, 6.002, 10.301]]}}, "superlattice_before_relaxing": {"cell_A": [[7.99, 0.0, 0.0], [0.0, 7.99, 0.0], [0.0, 0.0, 33.134]], "symbols": ["Ge", "Si", "Ge", "Si", "Ge", "Si", "Ge", "Si", "Ge", "Ge", "Si", "Ge", "Ge", "Ge", "Ge", "Ge", "Si", "Si", "Ge", "Ge", "Ge", "Ge", "Ge", "Ge", "Ge", "Ge", "Ge", "Ge", "Ge", "Ge", "Ge", "Ge", "Ge", "Si", "Ge", "Si", "Ge", "Ge", "Si", "Ge", "Si", "Si", "Ge", "Ge", "Ge", "Ge", "Ge", "Ge", "Si", "Si", "Ge", "Ge", "Ge", "Si", "Si", "Ge", "Ge", "Ge", "Ge", "Ge", "Ge", "Si", "Ge", "Ge", "Si", "Ge", "Si", "Ge", "Ge", "Si", "Ge", "Si", "Si", "Ge", "Ge", "Si", "Ge", "Ge", "Si", "Si", "Si", "Si", "Ge", "Ge", "Ge", "Ge", "Ge", "Ge", "Si", "Ge", "Si", "Ge", "Si", "Ge", "Ge", "Si"], "positions_A": [[0.004, 0.022, 0.723], [2.015, 7.973, 2.085], [1.975, 1.966, 3.469], [0.005, 1.981, 4.851], [0.032, 0.024, 6.248], [1.989, 0.009, 7.644], [1.974, 1.962, 9.047], [0.008, 1.984, 10.436], [0.01, 3.972, 0.671], [1.989, 4.015, 2.107], [1.997, 6.024, 3.442], [0.03, 6.011, 4.829], [0.005, 3.972, 6.211], [1.993, 3.986, 7.649], [1.997, 6.027, 9.016], [0.004, 6.005, 10.428], [3.992, 0.001, 0.75], [5.975, 0.007, 2.064], [6.016, 1.96, 3.475], [3.991, 1.986, 4.859], [3.964, 0.002, 6.278], [6.002, 0.005, 7.638], [6.016, 1.989, 9.069], [3.986, 1.959, 10.459], [3.986, 3.994, 0.701], [6.002, 3.986, 2.084], [5.993, 6.027, 3.445], [3.964, 6.007, 4.836], [3.99, 3.995, 6.241], [5.997, 3.99, 7.643], [5.993, 6.001, 9.039], [3.991, 6.031, 10.451], [0.004, 0.022, 11.841], [2.015, 7.973, 13.203], [1.975, 1.966, 14.586], [0.005, 1.981, 15.969], [0.01, 3.972, 11.789], [1.989, 4.015, 13.225], [1.997, 6.024, 14.56], [0.03, 6.011, 15.947], [3.992, 0.001, 11.868], [5.975, 0.007, 13.182], [6.016, 1.96, 14.593], [3.991, 1.986, 15.977], [3.986, 3.994, 11.819], [6.002, 3.986, 13.202], [5.993, 6.027, 14.563], [3.964, 6.007, 15.954], [0.026, 0.0, 17.378], [2.009, 7.983, 18.679], [2.006, 1.963, 20.065], [7.967, 1.987, 21.46], [7.987, 0.004, 22.914], [2.015, 0.024, 24.245], [2.034, 1.993, 25.579], [0.036, 1.962, 26.949], [7.986, 3.995, 17.351], [2.036, 4.004, 18.7], [2.033, 6.029, 20.088], [0.013, 6.001, 21.486], [0.027, 3.99, 22.882], [2.01, 3.97, 24.25], [2.029, 5.997, 25.585], [7.967, 6.029, 26.956], [3.969, 0.005, 17.33], [5.981, 0.028, 18.701], [5.984, 1.993, 20.094], [4.019, 1.984, 21.465], [3.999, 7.966, 22.875], [5.975, 7.961, 24.254], [5.958, 1.963, 25.609], [3.962, 1.99, 26.972], [3.999, 3.992, 17.304], [5.953, 3.968, 18.724], [5.959, 5.998, 20.118], [3.984, 6.005, 21.488], [3.967, 4.018, 22.845], [5.979, 4.026, 24.259], [5.961, 6.028, 25.615], [4.015, 6.002, 26.978], [0.026, 0.0, 28.349], [2.009, 7.983, 29.65], [2.006, 1.963, 31.036], [7.967, 1.987, 32.432], [7.986, 3.995, 28.322], [2.036, 4.004, 29.671], [2.033, 6.029, 31.059], [0.013, 6.001, 32.457], [3.969, 0.005, 28.301], [5.981, 0.028, 29.672], [5.984, 1.993, 31.065], [4.019, 1.984, 32.436], [3.999, 3.992, 28.275], [5.953, 3.968, 29.695], [5.959, 5.998, 31.089], [3.984, 6.005, 32.459]]}, "superlattice_after_relaxing": {"cell_A": [[7.99, 0.0, 0.0], [0.0, 7.99, 0.0], [0.0, 0.0, 33.134]], "symbols": ["Ge", "Si", "Ge", "Si", "Ge", "Si", "Ge", "Si", "Ge", "Ge", "Si", "Ge", "Ge", "Ge", "Ge", "Ge", "Si", "Si", "Ge", "Ge", "Ge", "Ge", "Ge", "Ge", "Ge", "Ge", "Ge", "Ge", "Ge", "Ge", "Ge", "Ge", "Ge", "Si", "Ge", "Si", "Ge", "Ge", "Si", "Ge", "Si", "Si", "Ge", "Ge", "Ge", "Ge", "Ge", "Ge", "Si", "Si", "Ge", "Ge", "Ge", "Si", "Si", "Ge", "Ge", "Ge", "Ge", "Ge", "Ge", "Si", "Ge", "Ge", "Si", "Ge", "Si", "Ge", "Ge", "Si", "Ge", "Si", "Si", "Ge", "Ge", "Si", "Ge", "Ge", "Si", "Si", "Si", "Si", "Ge", "Ge", "Ge", "Ge", "Ge", "Ge", "Si", "Ge", "Si", "Ge", "Si", "Ge", "Ge", "Si"], "positions_A": [[-0.001, -0.002, 0.731], [2.019, 7.969, 2.077], [1.978, 1.967, 3.456], [0.006, 1.983, 4.84], [0.033, 0.027, 6.243], [1.987, 0.011, 7.647], [1.971, 1.962, 9.052], [0.009, 1.983, 10.444], [0.004, 3.997, 0.674], [1.997, 4.019, 2.092], [2.001, 6.024, 3.437], [0.034, 6.01, 4.825], [0.006, 3.971, 6.207], [1.991, 3.984, 7.65], [1.994, 6.027, 9.017], [0.005, 6.005, 10.436], [3.996, -0.021, 0.738], [5.971, -0.001, 2.066], [6.013, 1.962, 3.465], [3.99, 1.987, 4.855], [3.962, 0.005, 6.28], [6.003, 0.006, 7.639], [6.018, 1.99, 9.074], [3.985, 1.96, 10.463], [3.992, 4.018, 0.671], [5.994, 3.996, 2.08], [5.988, 6.029, 3.454], [3.961, 6.008, 4.842], [3.989, 3.994, 6.244], [6.0, 3.989, 7.643], [5.995, 6.0, 9.041], [3.99, 6.029, 10.454], [0.004, 0.023, 11.851], [2.022, 7.971, 13.208], [1.979, 1.958, 14.599], [0.003, 1.949, 15.977], [0.011, 3.97, 11.8], [1.988, 4.015, 13.244], [2.001, 6.03, 14.573], [0.025, 6.041, 15.951], [3.99, -0.0, 11.867], [5.968, 0.007, 13.182], [6.012, 1.952, 14.601], [3.992, 1.984, 16.005], [3.984, 3.994, 11.831], [6.002, 3.984, 13.214], [5.989, 6.032, 14.565], [3.97, 6.007, 15.976], [0.023, 0.02, 17.35], [1.997, 7.992, 18.677], [2.0, 1.963, 20.07], [7.963, 1.988, 21.465], [7.986, 0.003, 22.915], [2.015, 0.025, 24.245], [2.034, 1.995, 25.577], [0.037, 1.967, 26.952], [7.99, 3.973, 17.298], [2.021, 3.993, 18.692], [2.021, 6.027, 20.075], [0.016, 5.999, 21.492], [0.028, 3.988, 22.884], [2.011, 3.969, 24.247], [2.028, 5.994, 25.583], [7.967, 6.025, 26.959], [3.972, -0.002, 17.366], [5.993, 0.017, 18.704], [5.991, 1.995, 20.081], [4.023, 1.985, 21.457], [3.999, 7.964, 22.869], [5.975, 7.96, 24.254], [5.958, 1.965, 25.608], [3.961, 1.992, 26.966], [3.995, 3.997, 17.327], [5.969, 3.976, 18.709], [5.971, 5.993, 20.12], [3.981, 6.002, 21.473], [3.967, 4.019, 22.84], [5.979, 4.027, 24.256], [5.962, 6.026, 25.615], [4.015, 6.0, 26.972], [0.028, 0.001, 28.344], [2.014, 7.982, 29.643], [2.016, 1.958, 31.03], [7.974, 1.982, 32.413], [7.985, 3.996, 28.337], [2.047, 4.009, 29.678], [2.045, 6.038, 31.068], [0.001, 6.009, 32.427], [3.967, 0.005, 28.288], [5.977, 0.033, 29.656], [5.974, 1.98, 31.071], [4.012, 1.95, 32.463], [3.999, 3.992, 28.27], [5.942, 3.965, 29.705], [5.947, 6.014, 31.075], [3.996, 6.041, 32.486]]}, "run_times": ["r²SCAN+rVV10 relaxation of a strained layer in VASP, 2 runs (32 atoms): 1,240 to 1,941 s each on 16 vCPUs (AMD EPYC).", "r²SCAN and HSE06 levels of a strained layer in VASP, 2 runs (32 atoms): 2,188 to 2,267 s each on 16 vCPUs (AMD EPYC).", "r²SCAN levels of a strained layer, without and with spin–orbit coupling, in VASP, 2 runs (32 atoms): 754 to 954 s each on 16 vCPUs (AMD EPYC).", "r²SCAN relaxation of the superlattice in VASP (96 atoms): 637 s on 60 vCPUs (Intel Xeon)."]}